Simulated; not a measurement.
{"formula": "TiTaSbO6", "space_group": "P-1", "property": "dielectric response", "method": {"name": "r²SCAN perturbation theory, at 0 K", "program": "dft", "known_error": "In our tests against measurements, in r²SCAN, electronic permittivities over 5, in transition metals' compounds, were typically 16% too high (12 crystals), and static ones over 40 were from 6 to 130% too high, the largest worst (8, mostly measured at room temperature)."}, "notes": ["The indices and the reflectance, at normal incidence, hold well below the gap and above the vibrations, and the polarisability is by Clausius and Mossotti's relation. A single permittivity is a mean over directions, and the single index and the reflectance follow from the mean electronic permittivity. The principal indices are listed lowest first, and the birefringence is their spread.", "Tensors have x along a and y in the plane of a and b, and a Born tensor is that of the atom at its site's listed position, with a row for each direction of the field. An element's sites are numbered in the structure's order.", "The listed frequencies are harmonic, at Γ and transverse, with each degenerate set given once. Stability away from Γ wasn't calculated.", "The values leave out spin–orbit coupling.", "The remaining notes are on the crystal's structure and ground state.", "The gap in r²SCAN is typically 20 to 30% too narrow, by our tests."], "caution": "Some of these results are doubtful; see the notes after them.", "values": {"static_permittivity": 41.7, "electronic_permittivity": 5.65, "ionic_permittivity": 36.1, "refractive_index": 2.38, "principal_refractive_indices": [2.327, 2.338, 2.466], "birefringence": 0.14, "reflectance_below_the_gap": 0.166, "electronic_polarisability_Å3_per_formula_unit": 16.0, "static_permittivity_tensor": [[35.7, 0.2, 2.6], [0.2, 44.6, 23.6], [2.6, 23.6, 44.9]], "electronic_permittivity_tensor": [[5.44, 0.09, 0.08], [0.09, 5.86, 0.28], [0.08, 0.28, 5.66]], "born_charges_e": [{"site": "Ti", "mean": 6.08, "tensor": [[6.29, 0.29, -0.03], [-0.26, 6.16, 0.45], [0.09, 0.32, 5.8]]}, {"site": "Ta", "mean": 7.16, "tensor": [[7.4, -0.04, 0.19], [0.59, 7.11, 0.34], [0.11, 0.17, 6.97]]}, {"site": "Sb", "mean": 4.18, "tensor": [[3.39, 0.03, 0.02], [0.04, 4.71, 0.26], [-0.01, 0.49, 4.43]]}, {"site": "O1", "mean": -2.92, "tensor": [[-2.94, -1.88, 0.29], [-2.2, -4.0, 0.29], [0.13, 0.07, -1.81]]}, {"site": "O2", "mean": -2.91, "tensor": [[-2.9, 1.72, -0.42], [2.14, -3.87, 0.36], [-0.31, 0.23, -1.95]]}, {"site": "O3", "mean": -2.97, "tensor": [[-3.5, -1.34, -1.26], [-1.24, -2.38, -0.37], [-1.34, -0.1, -3.01]]}, {"site": "O4", "mean": -2.99, "tensor": [[-3.34, 1.24, 1.16], [1.02, -2.48, -0.13], [1.19, 0.14, -3.15]]}, {"site": "O5", "mean": -2.76, "tensor": [[-2.2, 0.25, -1.22], [0.92, -2.57, -0.66], [-1.19, -0.62, -3.53]]}, {"site": "O6", "mean": -2.88, "tensor": [[-2.21, -0.25, 1.28], [-1.0, -2.68, -0.54], [1.33, -0.7, -3.75]]}], "infrared_active_frequencies_cm-1": [70, 124, 148, 184, 198, 208, 231, 246, 269, 284, 319, 333, 360, 373, 407, 429, 460, 477, 499, 530, 612, 659, 733, 854], "permittivity_that_each_adds": [3.01, 0.53, 9.08, 1.07, 1.42, 5.02, 4.54, 3.13, 2.08, 1.49, 0.47, 0.02, 0.11, 0.73, 0.15, 0.42, 0.07, 0.9, 0.33, 0.59, 0.2, 0.61, 0.05, 0.06], "other_optical_frequencies_cm-1": [89, 100, 119, 129, 147, 184, 206, 219, 226, 255, 261, 267, 295, 312, 376, 401, 423, 436, 448, 458, 485, 557, 576, 616, 679, 745, 890], "highest_polar_longitudinal_frequency_cm-1": 897}, "structure": {"cell": {"a": 4.837, "b": 5.507, "c": 8.65, "alpha": 91.55, "beta": 106.26, "gamma": 90.38}, "sites": [["Ti", "2i", 0.0643, 0.3274, 0.1528], ["Ta", "2i", 0.4138, 0.1752, 0.8482], ["Sb", "2i", 0.2981, 0.7424, 0.4991], ["O", "2i", 0.0945, 0.9244, 0.7772], ["O", "2i", 0.1741, 0.4311, 0.7743], ["O", "2i", 0.2214, 0.6527, 0.0606], ["O", "2i", 0.3424, 0.1514, 0.063], ["O", "2i", 0.3502, 0.4161, 0.3625], ["O", "2i", 0.4863, 0.0865, 0.6365]], "relaxed_in": "r²SCAN", "starting_structure": "a calculated one from the Materials Project"}, "ground_state": {"method": "r²SCAN", "program": "dft", "energy_above_hull_meV_per_atom": 8, "magnetic_order": "none"}, "notes_on_the_results": {"notes": ["The k-mesh may be coarse for the vibrations. It wasn't refined further, since a small error in their forces would change the static permittivity by under 4%.", "Of the 36.1 that the ions add to the mean permittivity, 9.08 comes from the vibration at 148 cm⁻¹ (kinetic energy 42% Sb, 42% O and 14% Ta), 5.02 from that at 208 cm⁻¹ (81% O and 13% Ta) and 4.54 from that at 231 cm⁻¹ (74% O and 13% Ta). The lowest vibration that adds 0.1 or more is at 70 cm⁻¹ (64% Sb, 19% Ta and 13% O), and adds 3.01. The polar vibrations' mean frequency, weighted by what each adds and taken over inverse squares, is 157 cm⁻¹.", "The lowest optical vibration's kinetic energy is 64% Sb, 19% Ta and 13% O, and the highest one's 97% O.", "The structure's symmetry forbids piezoelectricity."]}, "run_times": {"this_property": ["r²SCAN DFPT Γ-point phonons, permittivity and Born charges with their ground state (18 atoms, 72 k-points, further k-points of its own for the field's response): 82 s on 16 vCPUs (Intel Xeon)."]}}